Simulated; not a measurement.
{"formula": "LaRh5Si2", "space_group": "Immm", "property": "orbital make-up of the electronic states", "method": {"name": "r²SCAN, with Löwdin's projections of the states", "program": "our DFT code", "known_error": "In our tests on 61 crystals, our DFT code and VASP agreed within 0.05 eV on a centre and 1 point on a share nine times in ten, but another choice of orbitals often changes a share by 10 to 60% of itself, and typically moves a centre by 0.1 eV, or by 0.3 for an early metal's d and 0.7 for a metal's p."}, "notes": ["Our DFT code projects the states on free atoms' orbitals, made orthogonal by Löwdin's method, and our own script averages over energy, so counts and shares are approximate.", "A shell's centre is the mean energy of the middle 80% of its filled states, over all its element's atoms, and its marks are the means around their 10% and 90% points. Its count includes its share of the bonds, so a formally empty shell has one too.", "Energies are from the Fermi level, and states are counted down to −12 eV, or −17 for La 5d and Si 3p. A shell may have gaps between its marks, so its centre is a mean and needn't be a level. Weight in a distant band can pull a mark far out, and the centre too.", "Densities of states are of both spins, and are converged to about 5%, except beside narrow peaks and in dips. Those at the Fermi level are averaged over about 0.1 eV, so beside a steep edge they take in its tail.", "The rest of the states lies in shells that aren't named, such as most elements' outer s, or in no orbital, as between the atoms. Most metals' empty p shells aren't projected on, so their neighbours' counts and shares take in part of that weight.", "The d shell of La is wide enough to take in part of the neighbours' states, so its weight in the filled states and at the Fermi level can be too high.", "The f shell of La is empty in the free atom, so its count is mixed in from other states, and its weight in the filled states and at the Fermi level depends much on the projection."], "values": {"filled_shells": {"La 5d": {"electrons_per_atom": 2.0, "centre_eV": -2.67, "lower_mark_eV": -6.3, "upper_mark_eV": -0.7}, "La 4f": {"electrons_per_atom": 0.2, "centre_eV": -1.74, "lower_mark_eV": -4.3, "upper_mark_eV": -0.3}, "Rh 4d": {"electrons_per_atom": 8.3, "centre_eV": -2.58, "lower_mark_eV": -4.9, "upper_mark_eV": -0.7}, "Si 3p": {"electrons_per_atom": 2.6, "centre_eV": -4.22, "lower_mark_eV": -5.7, "upper_mark_eV": -1.4}}, "states_at_the_fermi_level_per_eV_per_atom": 0.49, "mean_states_per_eV_per_atom_in_ranges_from_the_fermi_level": {"−1.5 to 0 eV": 1.09, "−0.3 to 0 eV": 0.63, "0 to 0.3 eV": 0.48, "0 to 1.5 eV": 0.41}, "shares_at_the_fermi_level_percent": {"Rh 4d": 70, "Si 3p": 9, "La 5d": 6, "La 4f": 2, "the rest": 13}, "states_at_the_fermi_level_per_eV_per_atom_of_its_element": {"La 5d": 0.25, "La 4f": 0.062, "Rh 4d": 0.55, "Si 3p": 0.18}}, "structure": {"cell": {"a": 3.885, "b": 6.691, "c": 9.887}, "sites": [["La", "2a", 0, 0, 0], ["Rh", "2d", 0.5, 0, 0.5], ["Rh", "8l", 0, 0.1997, 0.3509], ["Si", "4j", 0.5, 0, 0.268]], "relaxed_in": "r²SCAN", "starting_structure": "a calculated one from the Alexandria database"}, "ground_state": {"method": "r²SCAN", "program": "our DFT code", "energy_above_hull_meV_per_atom": 17, "magnetic_order": "none"}, "notes_on_the_results": {"notes": ["Within 1.5 eV of the Fermi level the density of states, per eV and atom and averaged over about 0.1 eV, is highest (1.70) at the lower end of that range. Within 1.5 eV of the Fermi level it is lowest (0.25) at +1.25 eV."]}, "run_times": {"this_property": ["Our DFT code, r²SCAN single point with density of states (8 atoms, 11×11×11 k-mesh, 20×20×20 k-mesh for the density of states): 45 s on 16 vCPUs (AMD EPYC)."]}}